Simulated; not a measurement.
{"formula": "CaSe2O6", "space_group": "P2_1/c", "property": "relaxed structure and formation energy", "method": {"name": "r²SCAN", "program": "dft", "known_error": "On oxides and halides in our tests, it missed measured formation enthalpies by 0.07 eV per atom and volumes by 1% on average. Its competing phases and elements may have used any of our builds. Put on one zero, their energies agreed within 0.13 meV per atom in nine of ten, but about one magnetic run in fifty ended in another state."}, "notes": ["The hull is built from a list of measured and predicted phases of these elements, in the same method. Most of those were relaxed by a learned potential and then loosely by DFT, which in a few left the potential's cell as it was.", "A label such as Se1 counts that element's sites, in the structure's order.", "The formation energy is relative to fcc Ca, trigonal Se and O₂ molecules.", "Our list of phases has no other structure of this formula, so none was compared.", "The relaxed crystal is itself among the listed phases, one from the Materials Project.", "The gap in r²SCAN is typically 20 to 30% too narrow, by our tests."], "caution": "Some of these results are doubtful; see the notes after them.", "values": {"formation_energy_eV_per_atom": -1.394, "energy_above_hull_meV_per_atom": 51, "cohesive_energy_eV_per_atom": 4.08, "band_gap_eV": 3.97, "gap_is_direct": false, "least_direct_gap_eV": 4.19, "density_g_per_cm3": 3.24, "volume_Å3_per_atom": 16.75, "magnetic_order": "none", "dimensions_of_bonding": 3, "is_polar": false, "nearest_neighbours_Å": {"Se–O": 1.62, "Ca–O": 2.28}, "neighbours": {"Ca": "6 O at 2.28 to 2.40 Å [CaO₆ octahedron, angles 76 to 114°]", "Se1": "4 O at 1.62 to 1.73 Å [SeO₄ tetrahedron, angles 99 to 115°]", "Se2": "3 O (1 at 1.64, 1 at 1.67 and 1 at 1.92 Å, the nearest two 104° apart)", "O1, O2, O4 and O6": "1 Se at 1.62 to 1.64 Å and 1 Ca at 2.28 to 2.37 Å", "O3": "1 Se at 1.67 Å and 2 Ca at 2.37 and 2.40 Å", "O5": "2 Se at 1.73 and 1.92 Å (132° apart)"}, "shortest_distances_of_other_pairs_Å": {"Ca–Ca": 3.75}, "lowest_mixture_of_other_formulas": [{"formula": "CaSeO4", "space_group": "Cmce", "share_of_atoms": 0.667, "formation_energy_eV_per_atom": -1.815, "structure_is_from": "the Materials Project"}, {"formula": "SeO2", "space_group": "P4_2/mbc", "share_of_atoms": 0.333, "formation_energy_eV_per_atom": -0.705, "structure_is_from": "the Materials Project"}], "energy_above_that_mixture_meV_per_atom": 51}, "structure": {"cell": {"a": 6.96, "b": 12.672, "c": 8.424, "beta": 125.75}, "sites": [["Ca", "4e", 0.1111, 0.0878, 0.2166], ["Se", "4e", 0.2293, 0.1403, 0.859], ["Se", "4e", 0.3937, 0.6685, 0.7612], ["O", "4e", 0.0358, 0.2296, 0.7126], ["O", "4e", 0.1513, 0.0227, 0.7669], ["O", "4e", 0.1879, 0.5766, 0.6288], ["O", "4e", 0.3036, 0.1511, 0.0812], ["O", "4e", 0.498, 0.1728, 0.9025], ["O", "4e", 0.3965, 0.1051, 0.5437]], "relaxed_in": "r²SCAN", "before_relaxation": {"source": "a calculated one from the Materials Project", "space_group": "P2_1/c", "cell": {"a": 6.989, "b": 12.059, "c": 8.889, "beta": 126.94}, "sites": [["Ca", "4e", 0.1847, 0.087, 0.2375], ["Se", "4e", 0.221, 0.1343, 0.842], ["Se", "4e", 0.3488, 0.6816, 0.7441], ["O", "4e", 0.0136, 0.2348, 0.7288], ["O", "4e", 0.1192, 0.0129, 0.7376], ["O", "4e", 0.1511, 0.5868, 0.5882], ["O", "4e", 0.3464, 0.1323, 0.0709], ["O", "4e", 0.45, 0.1953, 0.8426], ["O", "4e", 0.4888, 0.1034, 0.5629]]}}, "notes_on_the_results": {"notes": ["DFT reaches this structure both by itself and after a learned potential has taken the relaxation's first steps. No distortion of lower symmetry was looked for, except any that an order of spins or orbitals brings, so the crystal may be unstable against one.", "The crystal's relaxation moved far from the starting structure.", "Through its 6 O, Ca shares an edge with 1 Ca, and corners with 6 Se. Through its 4 O, Se1 shares corners with 3 Ca and 1 Se (Se–O–Se 132°). Through its 3 O, Se2 shares corners with 3 Ca and 1 Se (Se–O–Se 132°).", "No moments survive from a start with parallel spins.", "The band gap is indirect, from Γ to the zone-boundary point k = (0.5, 0, 0). The least direct gap lies at a point near k = (0.37, 0, −0.75). Here k is in the reciprocal axes of the conventional cell."]}, "run_times": {"relaxation_and_ground_state": ["The learned potential PET-MAD, first guess at the structure, which DFT may not use (36 atoms): 25 s on 4 vCPUs (AMD EPYC).", "r²SCAN single point, 3 runs (36 atoms): from 33 s (20 k-points, spin-polarised) to 74 s (90 k-points) on 4 vCPUs, summing to 2.5 min.", "r²SCAN relaxation, 2 runs (36 atoms): 41 s (18 k-points, 6 steps) and 51 s (12 k-points, 10 steps) on 4 vCPUs.", "r²SCAN single point with band energies, 2 runs (36 atoms, 18 k-points): 33 s (bands at 20 k-points) and 65 s (bands at 60 k-points) on 4 vCPUs (AMD EPYC 9R45).", "Together these used 24 vCPU-minutes."]}}